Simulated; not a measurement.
{"formula": "Cu5RhBr12", "space_group": "C2/m", "property": "plasma frequency and Fermi velocity", "method": {"name": "r²SCAN+U+rVV10 (U = 3 eV on Cu)", "program": "The DFT code and BoltzTraP2 26.3.1", "known_error": "In our tests on 28 metals, its plasma frequencies missed the measured ones by 13% in the median and were mostly too high, most of all in the magnets Fe and FeSn, at 1.7 and 2.6 times the measured."}, "notes": ["BoltzTraP2 interpolated the bands from 7913 irreducible k-points. The sums over the Fermi surface are at 300 K, without spin–orbit coupling. The plasma frequency is Drude's, unscreened. All electrons are taken to have one mean free path λ, which isn't calculated. Correlations that make electrons heavier are left out.", "These figures depend on the U, and this method can leave a real Mott insulator metallic.", "These are the figures of the magnetic order that is given, and can change much with that order.", "The remaining notes are on the crystal's structure and ground state.", "r²SCAN+U+rVV10 can choose the wrong magnetic order, or give one to a crystal that really has none."], "caution": "Some of these results are doubtful; see the notes after them.", "values": {"plasma_frequency_eV": 0.43, "rms_fermi_velocity_1e5_m_per_s": 1.15, "resistivity_times_mean_free_path_1e-16_ohm_m2": 338, "lowest_plasma_frequency_eV": 0.17, "highest_plasma_frequency_eV": 0.7, "resistivity_times_mean_free_path_along_best_axis_1e-16_ohm_m2": 144, "resistivity_times_mean_free_path_along_worst_axis_1e-16_ohm_m2": null, "spin_polarisation_of_current_percent": -100}, "structure": {"cell": {"a": 6.77, "b": 10.673, "c": 12.433, "beta": 102.7}, "sites": [["Cu", "2a", 0, 0, 0], ["Cu", "4g", 0, 0.3331, 0], ["Cu", "4h", 0, 0.1698, 0.5], ["Rh", "2d", 0, 0.5, 0.5], ["Br", "4i", 0.1403, 0, 0.3943], ["Br", "4i", 0.3309, 0, 0.8793], ["Br", "8j", 0.0879, 0.3356, 0.3777], ["Br", "8j", 0.1672, 0.1667, 0.1213]], "relaxed_in": "r²SCAN+U+rVV10 (U = 3 eV on Cu)", "starting_structure": "a calculated one from the Alexandria database"}, "ground_state": {"method": "r²SCAN+U+rVV10", "program": "dft", "energy_above_hull_meV_per_atom": 15, "magnetic_order": "ferromagnetic", "kind_of_order_is_decided_in_this_method": false}, "notes_on_the_results": {"notes": ["The plasma frequency is 0.70 eV along b, 0.21 along [10−1] and 0.17 at 26° from the normal to the bc plane, with a root mean square of 0.43.", "The resistivity times λ is 144 × 10⁻¹⁶ Ω m² along b, 866 at 7° from [10−1] and 1300 at 26° from [101], with a harmonic mean of 338. A product of over 999 isn't given as a value, since it is only rough, and the k-mesh's noise can make it far too low.", "The mean plasma frequency is 0.00 eV for the majority spin and 0.43 eV for the minority spin, which add in squares. In these sums the two spins have 0.00 and 0.13 states per eV and atom. With one relaxation time, the current's spin polarisation is 100%, in favour of the minority spin.", "A plasma frequency under 0.2 eV may be mostly the k-mesh's noise.", "In this method it has few carriers, whose number rests on a slight overlap of the bands, so these figures are only rough.", "The remaining notes are on the crystal's structure and ground state.", "The crystal's relaxation moved far from the starting structure.", "The magnetic order is undecided, since the lowest states are too close to rank with confidence.", "The crystal comes out as a metal with its U, which suits insulators: a U favours moments, and an order of charges or orbitals that would open a gap can be missed."]}, "run_times": {"this_property": ["r²SCAN+U+rVV10 single point with band energies, 42 runs (18 atoms, 256 k-points, spin-polarised): from 88 s (bands at 352 k-points) to 4.5 min (bands at 320 k-points) on 16 vCPUs (Intel Xeon), summing to 1.8 h.", "BoltzTraP2, band interpolation and Boltzmann transport, 5 runs (18 atoms, 6 bands): from 2 s (55 irreducible k-points) to 35 s (2,746 irreducible k-points) on 4 vCPUs (AMD EPYC), summing to 46 s.", "BoltzTraP2, band interpolation and Boltzmann transport (18 atoms, 6 bands, 7,913 irreducible k-points): 4.1 min on 32 vCPUs (AMD EPYC).", "Together these used 31 vCPU-hours."]}}